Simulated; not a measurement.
{"formula": "Cr2(PO4)Br", "space_group": "P2_1/c", "property": "magnetic ground state among collinear orders", "method": {"name": "r²SCAN+U (U = 1 eV on Cr)", "program": "dft", "known_error": "On oxides and halides with a U in our tests, it told rightly whether a magnet has a net moment or is an antiferromagnet in 158 of 184, missed measured ordered moments by 0.3 μB on average, and gave an order to 10 of 11 that really have none. Its competing phases and elements may have used one too. Put on one zero, their energies agreed within 0.13 meV per atom in nine of ten, but about one magnetic run in fifty ended in another state."}, "notes": ["The moments are spins alone, and a site's is that within a sphere whose radius is about 0.4 of its atom's shortest bond.", "A label such as Cr1 counts that element's sites, in the structure's order.", "In our tests on oxides, the gap in r²SCAN with a U missed measured ones by 0.5 eV on average, and was about as often too wide as too narrow."], "caution": "Some of these results are doubtful; see the notes after them.", "values": {"magnetic_order": "antiferromagnetic", "kind_of_order_is_decided_in_this_method": true, "net_moment_μB_per_formula_unit": 0.0, "site_moments_μB": {"Cr1": [3.03, -3.03], "Cr2": [3.12, -3.12], "Br": [0.04, -0.04, 0.0]}, "list_of_orders": [{"order": "the ground state's order (spins opposed in all of the Cr1–Cr1 pairs at 3.12 Å, all of the Cr2–Cr2 pairs at 3.20 Å, all of the Cr1–Cr2 pairs at 3.87 Å and all of the Cr2–Cr2 pairs at 6.23 Å)", "energy_meV_per_magnetic_atom": -19.3}, {"order": "spins opposed in all of the Cr1–Cr1 pairs at 3.12 Å, none of the Cr2–Cr2 pairs at 3.20 Å, all of the Cr1–Cr2 pairs at 3.87 Å and all of the Cr2–Cr2 pairs at 6.23 Å", "energy_meV_per_magnetic_atom": -17.8}, {"order": "spins opposed in all of the Cr1–Cr1 pairs at 3.12 Å, all of the Cr2–Cr2 pairs at 3.20 Å, none of the Cr1–Cr2 pairs at 3.87 Å and none of the Cr2–Cr2 pairs at 6.23 Å", "energy_meV_per_magnetic_atom": -16.7}, {"order": "parallel spins", "energy_meV_per_magnetic_atom": 0}]}, "structure": {"cell": {"a": 6.405, "b": 11.63, "c": 6.228, "beta": 90.7}, "sites": [["Cr", "4e", 0.031, 0.103, 0.1529], ["Cr", "4e", 0.3569, 0.6125, 0.9952], ["P", "4e", 0.1435, 0.1284, 0.634], ["O", "4e", 0.0418, 0.6164, 0.0298], ["O", "4e", 0.0853, 0.0612, 0.8396], ["O", "4e", 0.189, 0.2519, 0.6813], ["O", "4e", 0.3346, 0.0665, 0.5311], ["Br", "4e", 0.3742, 0.6658, 0.5018]], "relaxed_in": "r²SCAN+U (U = 1 eV on Cr)", "starting_structure": "a calculated one from the Materials Project"}, "ground_state": {"method": "r²SCAN+U", "program": "dft", "energy_above_hull_meV_per_atom": 12}, "notes_on_the_results": {"notes": ["By their coarse meshes of k-points, the list's energies can be several meV off.", "Spins are opposed in all of the Cr1–Cr1 pairs at 3.08 Å and in all of the Cr2–Cr2 pairs at 3.19 Å. The pairs that Br bridges at over 140° are Cr–Br–Cr at 6.23 Å (157°), all opposed.", "This is the lowest state found from 55 collinear starts. The list's distances and energies, per Cr, are from rougher runs with fewer k-points, on the structure relaxed from parallel spins. With the two compared states relaxed and with the full k-points, this state lies 21 meV per Cr below parallel spins. The list leaves out further states, from −14.7 up.", "The electrons with a U may settle in several states, and this is the lowest that a search found in this cell."]}}